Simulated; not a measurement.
{"formula": "Cr3Ir", "space_group": "Pm-3n", "property": "relaxed structure and ground state", "method": {"name": "r²SCAN0", "program": "dft", "in_general": "The crystal is relaxed with density functional theory in a plane-wave PAW code, using r²SCAN0, a hybrid of r²SCAN with a quarter of exact exchange, with spin. DFT starts from a learned potential's guess (PET-MAD or PET-OMat) where that lies near the starting structure, and from the starting structure too where the guess goes far. A few collinear magnetic orders are tried wherever a moment survives, and the relaxation keeps the starting symmetry unless such an order lowers it. All this is at 0 K, for perfectly ordered crystals, without zero-point energy, spin–orbit coupling, a Hubbard U or long-range dispersion forces. Here r²SCAN relaxes each crystal first and searches its magnetic orders. r²SCAN0 then relaxes it again on a coarser k-mesh, and its energy is corrected to the usual mesh by the change that r²SCAN shows between the two. In HSE06, where we tested it, that leaves an error of about 2 meV per atom in an insulator, and up to 20 in a metal. Where both functionals give a crystal no moments and a gap of over 0.15 eV, and r²SCAN shows that the coarser mesh displaces its structure, that is corrected in the same way."}, "caution": "Some of these results are doubtful; see the notes after them.", "structure": {"cell": {"a": 4.905}, "sites": [["Cr", "6c", 0.25, 0, 0.5], ["Ir", "2a", 0, 0, 0]], "relaxed_in": "r²SCAN0", "starting_structure": "a measured one from the Crystallography Open Database", "before_relaxation": {"space_group": "Pm-3n", "cell": {"a": 4.685}, "sites": [["Cr", "6c", 0.25, 0, 0.5], ["Ir", "2a", 0, 0, 0]]}}, "values": {"volume_Å3_per_atom": 14.75, "density_g_per_cm3": 9.8, "formation_energy_eV_per_atom": 0.085, "band_gap_eV": 0.0, "magnetic_order": "antiferromagnetic", "net_spin_moment_μB_per_formula_unit": 0.0, "largest_atomic_spin_moment_μB": 3.3}, "measured": ["Measured at an unlisted temperature: a = 4.685 Å (Flükiger et al., Journal of Physics and Chemistry of Solids 32, 459, 1971; COD 1524369). The relaxed volume is 14.8% larger."], "notes_on_the_results": {"notes": ["Relaxed Cr₃Ir: space group Pm-3n, 8 atoms in the primitive cell, 14.75 Å³ per atom, 9.80 g/cm³", "Neighbours: Cr has 10 Cr (2 at 2.45 and 8 at 3.00 Å) and 4 Ir at 2.74 Å. Ir has 12 Cr at 2.74 Å [icosahedron].", "Formation energy: 0.085 eV per atom, from antiferromagnetic bcc Cr (space group Im-3m) and fcc Ir (space group Fm-3m).", "Magnetism: antiferromagnetic, with no net moment. Spins are opposed in all of the Cr–Cr pairs at 2.45 Å and in half at 3.00 Å. The spins form alternating (111) layers, 1.4 Å apart. The moments within atomic spheres, whose radii are about 0.4 of each atom's shortest bond and so grow with it, are Cr ±3.30 μB. This order is the lowest that a search in r²SCAN found from 31 collinear starts. r²SCAN0 didn't give both parallel and opposed spins in states that can be compared, so no energy between orders is given. In r²SCAN itself, the best order with opposed spins lies 231 meV per Cr below parallel spins.", "This order strains the crystal by up to 1.6% and shifts atoms by up to 0.05 Å, which is averaged out in the structure above.", "r²SCAN0 began from r²SCAN's result, and ran on a coarser k-mesh. r²SCAN makes this crystal a metal, unlike r²SCAN0, so it can't correct the energy for that mesh, which may leave it off by a few meV per atom.", "r²SCAN had relaxed the crystal to 13.11 Å³ per atom.", "Band gap (r²SCAN0): none, as the valence and conduction bands overlap, by at least 0.62 eV."]}, "run_times": {"this_calculation": ["r²SCAN single point, 37 runs (8 atoms): from 5 s to 67 s (both of those: 500 k-points, spin-polarised, light settings) on 4 vCPUs, summing to 12 min.", "r²SCAN single point, 7 runs (spin-polarised): from 8 s (16 atoms, 6×6×6 k-mesh, light settings) to 30 s (16 atoms, 250 k-points, light settings) on 16 vCPUs, summing to 99 s.", "r²SCAN relaxation, 7 runs (spin-polarised): from 5 s (8 atoms, 500 k-points, 5 steps) to 55 s (16 atoms, 6×6×6 k-mesh, 9 steps) on 16 vCPUs (AMD EPYC), summing to 2.7 min.", "r²SCAN0 single point, 6 runs (8 atoms, 128 k-points, spin-polarised): 95 s to 7.0 min each on 16 vCPUs, summing to 27 min.", "r²SCAN0 single point, with its SCF unconverged, 4 runs (8 atoms, 128 k-points, spin-polarised): 32 to 65 s each on 16 vCPUs (AMD EPYC), summing to 3.0 min.", "r²SCAN0 relaxation, 2 runs (8 atoms, 128 k-points, spin-polarised): 2.9 min (4 steps) and 9.5 min (6 steps) on 16 vCPUs (AMD EPYC).", "r²SCAN0 relaxation (8 atoms, 108 k-points, spin-polarised, 5 steps): 2.4 min on 16 vCPUs (AMD EPYC).", "r²SCAN single point with band energies (8 atoms, 686 k-points, bands at 213 k-points, spin-polarised): 30 s on 16 vCPUs (AMD EPYC).", "Together these used 14 vCPU-hours."]}}